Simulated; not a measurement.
{"formula": "Cs2CaEuSb2", "space_group": "P-4m2", "property": "relaxed structure and formation energy", "method": {"name": "r²SCAN+rVV10", "program": "dft"}, "notes": ["A learned potential took the relaxation's first steps, and DFT finished it. No distortion of lower symmetry was looked for, except any that an order of spins or orbitals brings, so the crystal may be unstable against one.", "The values with spin–orbit coupling rest on a further run, with no atom moved and the spins started along c. All the others leave it out.", "The hull is built from a list of measured and predicted phases of these elements, in the same method. Most of those were relaxed by a learned potential and then loosely by DFT, which in a few left the potential's cell as it was.", "Our list of phases has no other structure of this formula, so none was compared.", "r²SCAN can make the volume of a compound of divalent Eu 5% too small.", "Its gap is called direct or indirect in the zone of the magnetic cell, which is twice as large as the crystal's primitive cell and folds its bands. r²SCAN puts europium's filled 4f states too high, so the real gap may be much wider than r²SCAN's.", "With spin–orbit coupling a gap in r²SCAN+rVV10 is usually too narrow, so it needn't be nearer the real one than the gap without.", "r²SCAN+rVV10 can choose the wrong magnetic order, or give one to a crystal that really has none."], "structure": {"cell": {"a": 5.485, "c": 8.763}, "sites": [["Cs", "2g", 0, 0.5, 0.367], ["Ca", "1a", 0, 0, 0], ["Eu", "1b", 0.5, 0.5, 0], ["Sb", "2g", 0, 0.5, 0.8092]], "relaxed_in": "r²SCAN+rVV10", "before_relaxation": {"source": "a calculated one from the Open Quantum Materials Database", "space_group": "P-4m2", "cell": {"a": 5.539, "c": 8.911}, "sites": [["Cs", "2g", 0, 0.5, 0.3635], ["Ca", "1a", 0, 0, 0], ["Eu", "1b", 0.5, 0.5, 0], ["Sb", "2g", 0, 0.5, 0.8127]]}}, "values": {"formation_energy_eV_per_atom": -0.996, "energy_above_hull_meV_per_atom": 2, "cohesive_energy_eV_per_atom": 2.96, "band_gap_eV": 0.58, "gap_is_direct": true, "least_direct_gap_eV": 0.58, "density_g_per_cm3": 4.42, "volume_Å3_per_atom": 43.93, "magnetic_order": "antiferromagnetic", "kind_of_order_is_decided_in_this_method": true, "net_moment_μB_per_formula_unit": 0.0, "formation_energy_with_spin_orbit_eV_per_atom": -0.997, "band_gap_with_spin_orbit_eV": 0.29, "dimensions_of_bonding": 3, "is_polar": false, "nearest_neighbours_Å": {"Ca–Sb": 3.21, "Eu–Sb": 3.21, "Cs–Sb": 3.87}, "neighbours": {"Cs": "5 Sb (1 at 3.87 and 4 at 4.17 Å), 2 Ca at 4.23 Å, 2 Eu at 4.23 Å and 4 Cs at 4.53 Å [1 more Sb at 4.89 Å]", "Ca": "4 Sb at 3.21 Å, 4 Eu at 3.88 Å and 4 Cs at 4.23 Å", "Eu": "4 Sb at 3.21 Å, 4 Ca at 3.88 Å and 4 Cs at 4.23 Å", "Sb": "2 Ca at 3.21 Å, 2 Eu at 3.21 Å and 5 Cs (1 at 3.87 and 4 at 4.17 Å) [1 more Cs at 4.89 Å]"}, "lowest_mixture_of_other_formulas": [{"formula": "CsCaSb", "space_group": "P4/nmm", "share_of_atoms": 0.5, "formation_energy_eV_per_atom": -1.031, "structure_is_by_analogy": true}, {"formula": "CsEuSb", "space_group": "P4/nmm", "share_of_atoms": 0.5, "formation_energy_eV_per_atom": -0.966, "structure_is_from": "Alexandria"}], "energy_above_that_mixture_meV_per_atom": 2}, "notes_on_the_results": {"notes": ["The formation energy is relative to bcc Cs, fcc Ca, distorted bcc Eu (antiferromagnetic in r²SCAN+rVV10) and rhombohedral Sb."], "on_the_method": {"known_error": "On compounds with a large volume per atom in our tests, it missed measured formation enthalpies by 0.06 eV per atom and volumes by 1.7% on average. Its competing phases and elements may have used any of our builds. Put on one zero, their energies agreed within 0.13 meV per atom in nine of ten, but about one magnetic run in fifty ended in another state."}}, "run_times": {"relaxation_and_ground_state": ["The learned potential PET-OMat, first guess at the structure, which DFT may not use (6 atoms): 10 s on 4 vCPUs (AMD EPYC).", "r²SCAN+rVV10 single point, 9 runs (spin-polarised): from 18 s (6 atoms, 36 k-points) to 38 s (6 atoms, 256 k-points) on 4 vCPUs (Intel Xeon), summing to 3.8 min.", "r²SCAN+rVV10 relaxation (6 atoms, 64 k-points, spin-polarised, 6 steps): 66 s on 4 vCPUs (Intel Xeon).", "r²SCAN+rVV10 relaxation, 3 runs (spin-polarised, 2 steps): from 9 s (6 atoms, 192 k-points) to 18 s (12 atoms, 96 k-points) on 16 vCPUs, summing to 37 s.", "r²SCAN+rVV10 single point with band energies, 3 runs (12 atoms, spin-polarised): from 10 s (96 k-points, bands at 10 k-points) to 58 s (96 k-points, bands at 46 k-points) on 16 vCPUs, summing to 86 s.", "r²SCAN+rVV10+SOC single point with band energies, 2 runs (12 atoms, 36 k-points): 19 s (bands at 11 k-points) and 35 s (with a search for the band edges over many further k-points) on 16 vCPUs.", "Together these used 68 vCPU-minutes."]}}